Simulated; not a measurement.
{"formula": "SrCaCo(PO4)2", "space_group": "P-1", "property": "surface energy and band edges", "of": {"face": "(0 1 0)", "termination": "O, with O (out of PO) at 0.36 Å, half a plane of O at 0.53 Å, P (out of PO) at 0.80 Å and Co at 1.52 Å beneath it as cut"}, "method": {"name": "r²SCAN+U (U = 2.3 eV on Co) on a slab, with HSE06 for the band edges that are marked so", "program": "dft", "known_error": "Magnets with a gap are untested, and on ten faces of other crystals ionisation energies were on average 0.8 eV too low in r²SCAN and 0.4 eV off in HSE06, and up to 1.7 and 1.1 too low. No slab in those tests had a U."}, "notes": ["The slab was started in the crystal's magnetic order, and no other was tried at the face.", "The band edges are the crystal's own, and leave out the face's states in the gap.", "The moments are sizes, for each element's outermost atoms, however deep those lie. Each is within a sphere whose radius is about 0.4 of its atom's shortest bond, so a change in that bond at the face changes the value by that alone.", "The cut isn't flat, but goes round some atoms.", "The cut breaks 15.4 Sr–O (2.57 to 2.95 Å), 3.9 Ca–O (2.31 Å) and 3.9 Co–O (2.23 Å) bonds per nm², for the two new faces together.", "The slab is bare and stoichiometric. A learned potential (PET-OMat) chose its cut and starting positions, from which r²SCAN+U relaxed it, with its middle held. A reconstruction may have been missed.", "The remaining notes are on the crystal's structure and ground state.", "In our tests on oxides, the gap in r²SCAN with a U missed measured ones by 0.5 eV on average, and was about as often too wide as too narrow.", "r²SCAN+U can choose the wrong magnetic order, or give one to a crystal that really has none."], "caution": "Some of these results are doubtful; see the notes after them.", "structure": {"cell": {"a": 5.607, "b": 6.901, "c": 9.411, "alpha": 109.17, "beta": 101.04, "gamma": 99.08}, "sites": [["Sr", "2i", 0.24, 0.1914, 0.4391], ["Ca", "2i", 0.5066, 0.416, 0.1604], ["Co", "2i", 0.1361, 0.8477, 0.0629], ["P", "2i", 0.1088, 0.5816, 0.2785], ["P", "2i", 0.3354, 0.0374, 0.7993], ["O", "2i", 0.0681, 0.4126, 0.1134], ["O", "2i", 0.1184, 0.454, 0.6579], ["O", "2i", 0.122, 0.9683, 0.87], ["O", "2i", 0.1565, 0.8001, 0.2661], ["O", "2i", 0.2344, 0.9959, 0.6279], ["O", "2i", 0.3459, 0.554, 0.3778], ["O", "2i", 0.4592, 0.0884, 0.1807], ["O", "2i", 0.4687, 0.2719, 0.8986]], "relaxed_in": "r²SCAN+U (U = 2.3 eV on Co)", "starting_structure": "a calculated one from the Materials Project", "slab": {"atoms": 156, "thickness_A": 19.0, "surface_cell": {"a": 9.99, "b": 11.21, "gamma": 67.6}}}, "values": {"surface_energy_J_per_m2": 0.94, "ionisation_energy_eV": 6.88, "electron_affinity_eV": 3.26, "ionisation_energy_hse06_eV": 7.45, "electron_affinity_hse06_eV": 2.65, "gap_at_face_eV": 3.15, "filled_surface_states_above_valence_top_eV": 0.47, "tensile_surface_stress_averaged_over_directions_N_per_m": -0.3, "outer_atoms_move_out_from_slab_middle_A": {"O": -0.51}, "moment_within_spheres_of_topmost_atoms_μB": {"Co": 2.5}, "their_moment_within_spheres_in_the_crystal_μB": {"Co": 2.58}}, "ground_state": {"method": "r²SCAN+U", "program": "dft", "energy_above_hull_meV_per_atom": 18, "magnetic_order": "antiferromagnetic"}, "notes_on_the_results": {"notes": ["Relaxing moves Sr atoms by up to 1.4 Å, so the values are of a face that has rearranged, and may no longer end as it was cut.", "In HSE06 the crystal and the slab may have their open shells in different states, so its band edges are less sure.", "In the slab's middle, the orbitals that have a U started from the crystal's own filling. Near its faces they went on from a thinner slab's, which had started from that too. The free atoms were slightly shaken. Some or all of the outer Co ions ended in another filling than the crystal's. The outer ions' other fillings weren't searched, and one may lie lower."]}, "run_times": {"this_property": ["The learned potential PET-OMat, first guess at the structure, which DFT may not use (52 atoms): 19 s on 4 vCPUs (AMD EPYC).", "The learned potential PET-OMat, screening and relaxations of candidate slabs, 6 runs: from 7 s (at most 96 atoms) to 30 min (at most 200 atoms, 13 faces) on 16 vCPUs (AMD EPYC), summing to 40 min.", "r²SCAN+U relaxation in a fixed cell, 9 runs (spin-polarised): from 2.5 min (52 atoms, 24 k-points, 6 steps) to 13 min (156 atoms, 4 k-points, cell with vacuum, 7 steps) on 16 vCPUs (Intel Xeon), summing to 57 min.", "r²SCAN+U single point, 12 runs (spin-polarised): from 35 s (52 atoms, 24 k-points) to 8.7 min (156 atoms, 9 k-points, cell with vacuum) on 16 vCPUs (Intel Xeon), summing to 36 min.", "r²SCAN+U single point with band energies, 5 runs (spin-polarised): from 19 s (52 atoms, 8 k-points, bands at 1 k-point) to 21 min (156 atoms, 6 k-points, bands at 14 k-points, cell with vacuum) on 16 vCPUs (Intel Xeon), summing to 48 min.", "HSE06 single point (52 atoms, 8 k-points, spin-polarised): 78 s on 32 vCPUs (Intel Xeon).", "HSE06 single point, unfinished (104 atoms, 4 k-points, spin-polarised, cell with vacuum): 20 h on 32 vCPUs (Intel Xeon).", "HSE06 single point, 2 runs (104 atoms, 4 k-points, spin-polarised, cell with vacuum): 5.6 to 8.4 h each on 32 vCPUs (Intel Xeon).", "Together these used 1138 vCPU-hours.", "These runs were for 3 cuts of its faces together."]}}